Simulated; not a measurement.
{"formula": "CuCl2·2H2O", "space_group": "Pmna", "property": "effective masses", "method": {"name": "r²SCAN+rVV10 without spin–orbit coupling or phonons, as the bare bands' conductivity masses, averaged over each edge's carriers at 300 K", "program": "The DFT code and BoltzTraP2 26.3.1"}, "notes": ["A carrier's mass is the harmonic mean over directions.", "The distance to the next band is the least at one k-point, among the states within 0.1 eV of the edge.", "The moments are held in their order, which a real crystal may have lost at 300 K. Another order, even of nearly the same energy, can halve or double a heavy mass.", "Values are capped at 50 mₑ. A heavier mass is only rough, and the interpolation's noise can make it far too light.", "The remaining notes are on the crystal's structure and ground state.", "Without a U, the gap in r²SCAN+rVV10 of a compound with moments on an open d shell can be several times too narrow.", "r²SCAN+rVV10 can choose the wrong magnetic order, or give one to a crystal that really has none."], "caution": "Some of these results are doubtful; see the notes after them.", "values": {"electron_mass_mₑ": 36, "electron_masses_by_direction_mₑ": {"along c": 22, "along a": 32, "along b": "over 50"}, "electron_density_of_states_mass_mₑ": 20, "effective_density_of_conduction_states_at_300_K_per_cm3": 2.2e+21, "distance_to_the_next_conduction_band_of_its_spin_eV": 0.0, "hole_mass_mₑ": 3.2, "hole_masses_by_direction_mₑ": {"along b": 1.9, "along a": 4.1, "along c": 5.8}, "hole_density_of_states_mass_mₑ": 3.9, "effective_density_of_valence_states_at_300_K_per_cm3": 1.9e+20, "distance_to_the_next_valence_band_of_its_spin_eV": 0.0}, "structure": {"cell": {"a": 7.978, "b": 3.699, "c": 7.24}, "sites": [["Cu", "2a", 0, 0, 0], ["O", "4e", 0.241, 0, 0], ["H", "8i", 0.1883, 0.1388, 0.4156], ["Cl", "4h", 0, 0.3888, 0.2458]], "relaxed_in": "r²SCAN+rVV10", "starting_structure": "a measured one from the Crystallography Open Database"}, "ground_state": {"method": "r²SCAN+rVV10", "program": "dft", "energy_above_hull_meV_per_atom": 0, "magnetic_order": "antiferromagnetic"}, "notes_on_the_results": {"notes": ["Electrons: 21.6 mₑ along c, 32.3 along a and 140 along b, with a harmonic mean of 35.7. Their density-of-states mass, with all bands and valleys, is 19.5 mₑ. At the edge's own wavevector, the next band of its spin lies 0.12 eV higher. Among the states within 0.1 eV of the edge, that vertical distance falls to zero.", "The gap of these bands, 1.50 eV, is well under HSE06's, 3.66, but HSE06 can overstate the gaps of such compounds, so either may be the nearer.", "The magnetic cell is twice as large as the crystal's primitive cell. That folds the bands, so the next band can be the same one, brought from another wavevector."], "on_the_method": {"known_error": "We have no test on magnets or on bands as narrow as its electrons' and holes', whose masses depend strongly on the functional, and whose real carriers often hop as small polarons."}}, "run_times": {"this_property": ["r²SCAN+rVV10 single point with band energies, 6 runs (36 atoms, 96 k-points, spin-polarised): from 15 s (bands at 1 k-point) to 82 s (bands at 320 k-points) on 16 vCPUs (AMD EPYC), summing to 4.6 min.", "BoltzTraP2, band interpolation and Boltzmann transport (36 atoms, 12 bands, 304 irreducible k-points): 5 s on 4 vCPUs (AMD EPYC).", "Together these used 73 vCPU-minutes."]}}